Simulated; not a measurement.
{"formula": "CaY2", "space_group": "I4/mmm", "property": "magnetic moments under pressure", "method": {"name": "r²SCAN, from cells of slightly less and more volume with the shape and atoms relaxed, at 0 K", "program": "dft", "known_error": "In our tests of r²SCAN on three strongly magnetic metals, the net moment's fall with pressure was within 12% of the measured one in two of them, but three times too small in YFe₂, and in 29 crystals whose d ln m/d ln V was 1 or more, another meta-GGA found no magnetic order in half, and typically differed by a factor of two in the rest."}, "notes": ["The remaining notes are on the crystal's structure and ground state.", "r²SCAN can give a metal moments that are too large, or that the real one lacks, and can choose the wrong order."], "caution": "The crystal's structure or ground state is in some doubt; see the notes after the results.", "structure": {"cell": {"a": 3.78, "c": 15.215}, "sites": [["Ca", "2a", 0, 0, 0], ["Y", "4e", 0, 0, 0.3227]], "relaxed_in": "r²SCAN", "starting_structure": "a calculated one from the Alexandria database"}, "values": {"log_moment_slope_with_log_volume": -0.26, "hydrostatic_bulk_modulus_GPa": 29.1}, "ground_state": {"method": "r²SCAN", "program": "dft", "energy_above_hull_meV_per_atom": 96, "magnetic_order": "ferromagnetic"}, "notes_on_the_results": {"notes": ["With 2% less and more volume (steps of 0.02 in ln V), and the shape and atoms relaxed, in the same magnetic order, the pressure changes by +0.60 and −0.56 GPa, which is a bulk modulus of 29.1 GPa. Each 1% of volume changes a by 0.25% and c by 0.50%.", "The integral of the spin density's size, which is 0.43 μB per atom, changes by +0.32% when squeezed and by −0.73% when stretched, so d ln m/d ln V is −0.26. The net moment changes by −0.041 and +0.046 μB per formula unit.", "The remaining notes are on the crystal's structure and ground state.", "Another structure of this formula, one built by analogy in space group C2/m, lies 43 meV per atom below the crystal."]}, "run_times": {"this_property": ["r²SCAN relaxation in a fixed cell, 7 runs (3 atoms, 1,944 k-points, spin-polarised): from 16 s (3 steps) to 22 s (1 step) on 16 vCPUs (Intel Xeon), summing to 2.2 min."]}}